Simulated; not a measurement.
{"formula": "Ba2YWO6", "space_group": "P4_2/m", "property": "magnetic ordering temperature, exchange couplings and magnons", "method": {"name": "r²SCAN+U (U = 3 eV on W) fit to collinear orders' energies, with a classical Monte Carlo", "program": "The DFT code and UppASD 6.0.2", "known_error": "On oxides and fluorides with a U it was mostly too low, and came within a quarter of the measured ordering temperature for 7 of 9 in our first test but only 1 of 11 in a second, where it gave 0.1 to 2 times the measured one, and it was far too high for a ferromagnetic iodide."}, "notes": ["These values belong to the calculated collinear order, which may well not be the real one, and another order would have others.", "The couplings are from the energies of collinear orders, with the relaxed crystal held. 14 runs were made, in cells of up to 80 atoms. The k-meshes have 16 to 36 points.", "The Curie–Weiss temperature is much rougher than an ordering temperature, and can have the wrong sign where couplings compete.", "A coupling's neighbours are the number of such pairs that an atom of its first site has, on average.", "With the same couplings, quantum spins S would have mean-field and Curie–Weiss temperatures (S + 1)/S times as large as these classical ones.", "With a U the couplings and magnons may still be too strong. Classical spins order too low, which can hide that in the temperature.", "The values leave out spin–orbit coupling.", "The remaining notes are on the crystal's structure and ground state.", "The crystal's structure is within 0.1 Å of space group I4/m.", "The gap in r²SCAN+U may be too narrow, but a U on Mo or W can also open a gap in a crystal that is really a metal.", "The magnetic orders were compared without spin–orbit coupling, which is strong on W, and can change which is lowest.", "r²SCAN+U can choose the wrong magnetic order, or give one to a crystal that really has none.", "A U can give moments to a compound with one d electron that really has none, as it does the metal SrVO₃, and VO₂, whose ions really pair.", "With a U, an order of the d orbitals can distort a crystal far more than it really does."], "caution": "Some of these results are doubtful; see the notes after them.", "values": {"curie_temperature_K": null, "mean_field_temperature_K": null, "curie_weiss_temperature_K": 16, "model_keeps_the_order": null, "magnon_bandwidth_meV": null, "mean_spins_with_what_they_induce_μB": {"W": 1.0}, "chief_couplings": [{"pair": "W–W", "distance_Å": 5.97, "neighbours": 8, "J_meV": 1.06}, {"pair": "W–W", "distance_Å": 8.39, "neighbours": 2, "J_meV": -1.04}, {"pair": "W–W", "distance_Å": 8.49, "neighbours": 2, "J_meV": -1.18}]}, "structure": {"cell": {"a": 5.934, "c": 8.49}, "sites": [["Ba", "2e", 0, 0, 0.25], ["Ba", "2f", 0.5, 0.5, 0.25], ["Y", "2c", 0, 0.5, 0], ["W", "2d", 0, 0.5, 0.5], ["O", "4i", 0, 0.5, 0.2625], ["O", "4j", 0.2436, 0.2203, 0], ["O", "4j", 0.2885, 0.7533, 0]], "relaxed_in": "r²SCAN+U (U = 3 eV on W)", "starting_structure": "a calculated one from the Materials Project"}, "ground_state": {"method": "r²SCAN+U", "program": "dft", "energy_above_hull_meV_per_atom": 0, "magnetic_order": "ferromagnetic", "kind_of_order_is_decided_in_this_method": false}, "notes_on_the_results": {"notes": ["They are fitted to E = −Σ J e·e over pairs of unit vectors, so a positive J favours parallel spins. There are 6 couplings, out to 8.5 Å, which take in those of longer bonds. Of the couplings, 3 are too small to tell from none, and taken as none. The fit misses the energies by 0.12 meV per spin, where those energies span 8.7 meV per spin. So large a misfit could hide weak couplings that matter, so the results are rough.", "All of one atom's couplings add up to: W +4.07 meV.", "Cooled in UppASD, the model ends in a spiral or canted state, 0.15 meV per spin below this order. That gain is 6.9% of the cooled state's energy. In that state the W–W pairs at 5.97 Å that are parallel in this order have a mean cosine of +0.03, and the W–W pairs at 8.49 Å that are parallel in this order have a mean cosine of −0.94. The gain is under twice what the fit misses its own energies by, so it doesn't show which state is really lower.", "In a classical Monte Carlo (UppASD) the cooled state orders at 4.5 K, against 17 K in mean field. Since that state isn't the collinear order that was calculated, neither of its temperatures is given as a value. The order's stiffness depends on distant couplings, which stand in for all longer ones, so the Monte Carlo's figure is rough.", "The remaining notes are on the crystal's structure and ground state.", "The crystal's relaxation began in space group Pn-3 with 40 atoms in the primitive cell, and didn't keep that symmetry.", "The lowest calculated mixture of competing phases rests on the fitted energy of W, with which that metal's compounds are usually off by 0.1 eV for each of its atoms, and seldom by over 0.3. Alloys and other metal-rich compounds of W are left out in r²SCAN+U, and one of them might lower the mixture.", "The magnetic order is undecided, since the lowest states are too close to rank with confidence.", "The gap depends on the order: in r²SCAN+U and on the same k-points, another state, with opposed spins and no net moment, has a gap that is 0.21 eV wider."]}, "run_times": {"this_property": ["r²SCAN+U single point, 14 runs (spin-polarised): from 27 s (40 atoms, 36 k-points) to 2.1 min (80 atoms, 16 k-points) on 16 vCPUs (AMD EPYC), summing to 16 min.", "UppASD, classical Heisenberg Monte Carlo temperature scan with the model's ground state (4 spins and 24 couplings per cell, supercells of some thousands of spins): 44 s on 16 vCPUs (AMD EPYC).", "Together these used 4.4 vCPU-hours."]}}